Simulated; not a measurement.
{"formula": "Bi4InTe7", "space_group": "P-3m1", "property": "orbital make-up of the electronic states", "method": {"name": "r²SCAN+rVV10, with Löwdin's projections of the states", "program": "our DFT code", "known_error": "In our tests on 61 crystals, our DFT code and VASP agreed within 0.05 eV on a centre and 1 point on a share nine times in ten, but another choice of orbitals often changes a share by 10 to 60% of itself, and typically moves a centre by 0.1 eV, or by 0.3 for an early metal's d and 0.7 for a metal's p."}, "notes": ["Our DFT code projects the states on free atoms' orbitals, made orthogonal by Löwdin's method, and our own script averages over energy, so counts and shares are approximate.", "A shell's centre is the mean energy of the middle 80% of its filled states, over all its element's atoms, and its marks are the means around their 10% and 90% points. Its count includes its share of the bonds, so a formally empty shell has one too.", "Energies are from the Fermi level, and states are counted down to −17 eV. A shell may have gaps between its marks, so its centre is a mean and needn't be a level. Weight in a distant band can pull a mark far out, and the centre too.", "Densities of states are of both spins, and are converged to about 5%, except beside narrow peaks and in dips. Those at the Fermi level are averaged over about 0.1 eV, so beside a steep edge they take in its tail.", "The rest of the states lies in shells that aren't named, such as most elements' outer s, or in no orbital, as between the atoms.", "These states are calculated without spin–orbit coupling, which would split Bi 6p, In 5p and Te 5p."], "values": {"filled_shells": {"Bi 6s": {"electrons_per_atom": 2.0, "centre_eV": -11.19, "lower_mark_eV": -13.2, "upper_mark_eV": -5.2}, "Bi 6p": {"electrons_per_atom": 2.6, "centre_eV": null, "lower_mark_eV": null, "upper_mark_eV": -2.0}, "In 5s": {"electrons_per_atom": 1.4, "centre_eV": -4.72, "lower_mark_eV": -8.4, "upper_mark_eV": -0.1}, "In 5p": {"electrons_per_atom": 1.6, "centre_eV": null, "lower_mark_eV": null, "upper_mark_eV": -1.8}, "Te 5s": {"electrons_per_atom": 1.8, "centre_eV": -11.16, "lower_mark_eV": -12.8, "upper_mark_eV": -7.8}, "Te 5p": {"electrons_per_atom": 4.3, "centre_eV": -2.69, "lower_mark_eV": -5.4, "upper_mark_eV": -1.1}}, "states_at_the_fermi_level_per_eV_per_atom": 0.33, "mean_states_per_eV_per_atom_in_ranges_from_the_fermi_level": {"−1.5 to 0 eV": 0.48, "−0.3 to 0 eV": 0.27, "0 to 0.3 eV": 0.24, "0 to 1.5 eV": 0.38}, "shares_at_the_fermi_level_percent": {"Te 5p": 55, "In 5s": 25, "Bi 6p": 13, "Bi 6s": 2, "Te 5s": 1, "the rest": 3}, "states_at_the_fermi_level_per_eV_per_atom_of_its_element": {"Bi 6s": 0.022, "Bi 6p": 0.13, "In 5s": 0.99, "In 5p": 0.017, "Te 5s": 0.006, "Te 5p": 0.31}}, "structure": {"cell": {"a": 4.373, "c": 24.659}, "sites": [["Bi", "2d", "1/3", "2/3", 0.1568], ["Bi", "2d", "1/3", "2/3", 0.4168], ["In", "1a", 0, 0, 0], ["Te", "1b", 0, 0, 0.5], ["Te", "2c", 0, 0, 0.227], ["Te", "2d", "1/3", "2/3", 0.6532], ["Te", "2d", "1/3", "2/3", 0.9274]], "relaxed_in": "r²SCAN+rVV10", "starting_structure": "a calculated one from the Alexandria database"}, "ground_state": {"method": "r²SCAN+rVV10", "program": "our DFT code", "energy_above_hull_meV_per_atom": 19, "magnetic_order": "none"}, "notes_on_the_results": {"notes": ["Part of Bi 6p lies far down, among the s bands, which pull its lower mark down to −9.3 eV, and can pull its centre too, which comes out at −3.89 eV, so neither is given as a value.", "Part of In 5p lies far down, among the s bands, which pull its lower mark down to −11.8 eV, and can pull its centre too, which comes out at −4.97 eV, so neither is given as a value.", "Within 1.5 eV of the Fermi level the density of states, per eV and atom and averaged over about 0.1 eV, is highest (1.02) at −1.25 eV. Within 1.5 eV of the Fermi level it is lowest (0.005) at +0.55 eV.", "The remaining notes are on the crystal's structure and ground state.", "Spin–orbit coupling takes the ground state's density of states at the Fermi level from 0.33 to 0.41 per eV per atom."]}, "run_times": {"this_property": ["Our DFT code, r²SCAN+rVV10 single point with density of states (12 atoms, 243 k-points, 867-point k-mesh for the density of states): 36 s on 16 vCPUs (AMD EPYC)."]}}